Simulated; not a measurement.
{"formula": "Bi2MgSe4", "space_group": "R-3m", "property": "point defect", "of": {"defect": "interstitial H"}, "method": {"name": "HSE06 supercell at one k-point, with the atoms held where r²SCAN+rVV10 left them after a search in PBEsol, and corrected for its size", "program": "VASP 6.6.1, with our DFT code for the band gap and the permittivities, our DFT code for the step to the valence-band top, and pydefect 0.10.1 for the correction", "known_error": "Hydrogen's levels were 0.09 eV from measured ones on average in eight semiconductors. Any check of this hybrid's levels against measurement, here or in the notes, used r²SCAN's step from the supercell's highest filled level to the valence-band top. None was repeated with the hybrid's own step, which is used here. That step is calculated in our DFT code, and is taken to be the same in VASP."}, "notes": ["Charges from +1 to −1 were calculated, in a supercell of 49 atoms whose images lie 10.8 Å apart. There, at one mean-value k-point, away from Γ, VASP relaxed twelve defect structures with PBEsol, and then, with r²SCAN+rVV10, the best at each charge that the defect held. A relaxation stops, often at its first step in the second functional, once it is predicted to gain under 4 meV more in the first or 8 meV in the second, and that gain is counted. One that runs out of steps may have up to 50 meV left. The size correction (after Kumagai and Oba) uses a static permittivity of 14 to 53 by axis.", "Only its likeliest places were calculated, so a lower one may have been missed. Only the nearest neighbours are listed, so longer bonds may be left out.", "The remaining notes are on the crystal's structure and ground state.", "The ground state's two gaps alone don't show whether spin–orbit coupling has inverted the bands.", "Without spin–orbit coupling, the gap in r²SCAN+rVV10 of a compound of Pb, Bi or Po can be far wider than the real one, as it is in PbTe and Bi₂Te₃.", "With spin–orbit coupling a gap in r²SCAN+rVV10 is usually too narrow, unless the bands are inverted, so it needn't be nearer the real one than the gap without."], "structure": {"cell": {"a": 4.072, "c": 39.001}, "sites": [["Mg", "3a", 0, 0, 0], ["Bi", "6c", 0, 0, 0.4226], ["Se", "6c", 0, 0, 0.1296], ["Se", "6c", 0, 0, 0.2958]], "relaxed_in": "r²SCAN+rVV10", "starting_structure": "a guess, made by putting other elements into a known structure and scaling its cell"}, "values": {"host_band_gap_eV": 1.2, "stable_charges": [1, -1], "transition_levels": [{"charges": "+1/-1", "above_valence_band_eV": 0.9, "below_conduction_band_eV": 0.3}]}, "ground_state": {"method": "r²SCAN+rVV10", "program": "our DFT code", "energy_above_hull_meV_per_atom": 12, "magnetic_order": "none"}, "notes_on_the_results": {"notes": ["VASP then ran HSE06 on three of the defect's structures and on the perfect cell, with the atoms held. Those are the states that were stable in r²SCAN or might become so, and the hybrid hasn't tested any other charge. The valence-band top is the perfect cell's highest level, moved by HSE06's own step from its k-point to the true top, and the gap of 1.2 eV is HSE06's by our DFT code. These values leave out spin–orbit coupling, which narrows the ground state's gap by 0.65 eV. The step from the perfect cell's highest filled level to the valence-band top is 0.39 eV, by two HSE06 runs in our DFT code on r²SCAN+rVV10's structures: the perfect supercell at its one k-point, and the crystal's own cell on a k-mesh. Having only one k-point shifts that level, usually downwards through the exact exchange, and counting the step from it cancels that error.", "As the Fermi level rises through the gap, the defect's charge goes from +1 to −1. (+1/−1) lies 0.90 eV above the valence-band top and 0.30 eV below the conduction-band bottom. It takes more than one electron at once (negative U), and there the charge 0 lies 0.29 eV higher by a hydrogen-like estimate.", "Counting from the valence-band top, the study from r²SCAN+rVV10's energies, in the same gap, has (+1/−1) at 0.88 eV.", "At a charge of +1, it has 1 Se at 1.54 Å. At a charge of −1, it has 1 Bi at 1.82 Å, and one Bi atom has moved 1.0 Å towards it."]}, "run_times": {"this_property": ["Our DFT code, r²SCAN single point, 2 runs (7 atoms): 7 s (64 k-points) and 13 s (256 k-points) on 4 vCPUs (AMD EPYC).", "Our DFT code, r²SCAN single point with band energies, 2 runs (7 atoms, 64 k-points): 6 s (bands at 3 k-points) and 12 s (bands at 48 k-points) on 4 vCPUs (AMD EPYC).", "Our DFT code, HSE06 single point with band energies (7 atoms, 100 k-points, bands at 3 k-points): 56 s on 16 vCPUs (AMD EPYC).", "Our DFT code, r²SCAN single point with band energies (7 atoms, 98 k-points, bands at 4 k-points): 7 s on 4 vCPUs (AMD EPYC).", "Our DFT code, r²SCAN DFPT Γ-point phonons, permittivity and Born charges with their ground state (7 atoms, 128 k-points, 432-point k-mesh for the density and further k-points of its own for the field's response): 67 s on 16 vCPUs (AMD EPYC).", "pydefect, finite-size charge corrections, 14 runs: 2 to 3 s each on 4 vCPUs, summing to 32 s.", "Our DFT code, HSE06 single point of the perfect supercell for the step to the valence-band top (49 atoms, 1 k-point): 29 s on 16 vCPUs (Intel Xeon).", "Our DFT code, HSE06 single point with band edges for the step to the valence-band top (7 atoms, 98 k-points): 18 s on 16 vCPUs (Intel Xeon).", "Its runs, timed or not, include those on the perfect crystal, and the semilocal search for the defect's structures."]}}